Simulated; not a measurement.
{"fragment": "OBO", "formula": "BO2", "face": "Rh(211)", "about": "Part of a survey of atoms and small clusters of C, B, Si and P, some with N or O, which a precursor or co-reactant might leave in the thermal atomic layer deposition of Rh on itself. The slab was cut from the crystal at rev-vdW-DF2's lattice (a = 3.811 Å), and is 8.4 Å thick, with its lowest 50% of atoms held. It has (111) terraces three atoms wide, between (100) steps. In rev-vdW-DF2's tests of this slab with Cl, CO and an adatom, a finer k-mesh than the energies' moved an energy of adsorption by up to 0.02 eV (1.3%), a wider cell (where the site was the same) by 0.006 eV (0.4%), and more held layers by 0.03 eV (1.7%), where the percentages are of those energies' mean size. The clean slab has no moment in rev-vdW-DF2, but r²SCAN+rVV10 has a magnetic state that is 2 meV an atom lower, which isn't used.", "method": "Plane-wave PAW DFT. rev-vdW-DF2 made the structures and vibrations, from starts that learned potentials proposed, and r²SCAN+rVV10, optB88-vdW and RPBE are single points on those structures. optB88-vdW is close kin to rev-vdW-DF2, so their agreement shows little, and RPBE has no dispersion, so it binds large fragments too weakly. A star marks what is adsorbed. Each fragment is alone in its cell on a clean face, where a film that grows is crowded and rough. Energies are electronic, with no zero-point energy unless they say so. The slab is Rh72, with its lowest 36 atoms held, in a cell of 1.07 nm² by 25 Å, with a dipole correction. Its k-mesh is 2×2 shifted for structures and 3×3 for energies, which are extrapolated from a Gaussian smearing of 0.2 eV. Each energy had a search for lower electronic states. rev-vdW-DF2's also tested for a magnet, and the other methods have spin only where it found one. Free molecules and solids were relaxed in rev-vdW-DF2 too, in cells and meshes of their own, and each method has one cutoff for them and the slab. Atoms count as bonded within 1.22 times the sum of their covalent radii plus 0.1 Å, and hollows of different stacking aren't told apart. Wavenumbers are with the slab held still, so by the reduced mass the stretch of a bond to one of its atoms is too low, by up to about half where that atom is much the lighter.", "search": "The learned potential PET-MAD relaxed 112 starts, which were made by docking it at random sites. It then tried 64 changes to the lowest. Another learned potential relaxed 144 more starts. DFT relaxed 5 of the proposed structures.", "known_errors": ["Against 9 binding energies of H, O and small molecules on Ru, Rh and Ir, derived from measurements, the mean absolute error was 0.33 eV (29% of the mean size) in rev-vdW-DF2, 0.49 (43%) in r²SCAN+rVV10, 0.33 (29%) in optB88-vdW and 0.29 (25%) in RPBE. In rev-vdW-DF2, all of them were too strong. RPBE's error is mostly that of NH₃ and two alkanes, which it binds too weakly or not at all. In rev-vdW-DF2, 7 differences between them of over 0.2 eV (0.61 on average) were 25% off, and 100% had the right sign. So rev-vdW-DF2 missed our pass mark (0.2 eV and 25%, with differences under 50% off and 85% right in sign). Trends between faces are barely tested. No measured case had a halogen, a precursor or a large ligand, or was on Mo or a compound.", "No measured case had B, Si, P, a bare cluster or a C–C scission, and the error in an energy of formation grows with each atom.", "A random 75 early fragments were searched again, about three times as hard and from another seed. In rev-vdW-DF2 that found a state over 0.1 eV lower (3% of a mean formation energy) in 6 of them, by at most 0.8 eV. The larger ones among them had had about 50 to 65 starts on PET-MAD, where later ones have 112."], "formation_energy_eV": {"reaction": "2 H2O(g) + BH3(g) → OBO* + 3.5 H2(g)", "rev-vdW-DF2": -3.11, "r²SCAN+rVV10": -3.32, "optB88-vdW": -3.13, "RPBE": -2.07, "range": "1.25 eV, 43% of their mean size (0.21 eV without RPBE)", "signs": "agree"}, "in_rev-vdW-DF2": {"bonded": "O to 1 Rh; B to 3 Rh; O to 2 Rh", "bonds_to_the_slab_Å": {"O1–Rh(s)": [2.04], "B2–Rh(s)": [2.36, 2.36, 2.52], "O3–Rh(s)": [2.08, 2.08]}, "own_bonds_Å": {"O1–B2": 1.33, "B2–O3": 1.39}, "bader_charge_e": -0.73, "bader_charges_e": {"O1": -1.26, "B2": 1.76, "O3": -1.22}, "work_function_eV": {"clean": 5.15, "with_it": 5.48}, "d_band_centre_of_the_bonded_atoms_when_clean_eV": -1.76, "largest_move_of_a_slab_atom_Å": 0.08, "wavenumbers_cm-1": "116 201 221 254 331 382 586 884 1336", "poses_and_their_eV_above_it_on_the_structures_mesh": [["O to 1 Rh; B to 3 Rh; O to 2 Rh", 0.0], ["O to 2 Rh; B to 3 Rh; O to 1 Rh", 0.0], ["O to 1 Rh (×2); B to 2 Rh", 0.17], ["O to 1 Rh; B to 1 Rh; O to 2 Rh", 0.33]], "structure_Å": "O1 0.00 0.00 1.14; B2 -0.77 -0.94 0.59; O3 -1.56 -1.91 1.20; Rh(s) 0.61 0.75 -0.66; Rh(s) -1.84 -0.12 -1.35; Rh(s) 0.24 -1.83 -1.35; Rh(s) -3.30 -1.83 0.06; Rh(s) -1.14 -3.60 0.06"}, "run_times": ["a search for a fragment's poses with the learned potential PET-MAD (75 atoms): 361 s on 16 vCPUs (AMD EPYC).", "relaxations with a learned potential, and not DFT (75 atoms): 23 s on one shared H100.", "rev-vdW-DF2 relaxation of a slab, 6 runs (72 to 75 atoms): 34 to 275 s each on 16 vCPUs (AMD EPYC, Intel Xeon).", "rev-vdW-DF2 single point on a slab, with a search for lower electronic states, 3 runs (72 to 75 atoms): 25 to 820 s each on 16 vCPUs (AMD EPYC, Intel Xeon).", "r²SCAN+rVV10 single point on a slab, with a search for lower electronic states, 2 runs (72 to 75 atoms): 122 to 394 s each on 16 vCPUs (AMD EPYC, Intel Xeon).", "optB88-vdW single point on a slab, with a search for lower electronic states, 2 runs (72 to 75 atoms): 38 to 121 s each on 16 vCPUs (AMD EPYC, Intel Xeon).", "RPBE single point on a slab, with a search for lower electronic states, 2 runs (72 to 75 atoms): 29 to 99 s each on 16 vCPUs (AMD EPYC, Intel Xeon).", "rev-vdW-DF2 force constants of an adsorbate by finite differences in the DFT code (75 atoms): 1,214 s on 16 vCPUs (Intel Xeon)."]}